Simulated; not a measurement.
{"property": "hyperfine couplings of a paramagnetic defect, as ESR and ENDOR would see them", "host": "rock-salt MgO", "formula": "MgO", "defect": "N on a site of O next to Na on a site of Mg", "symbol": "N_O–Na_Mg", "charge": 1, "spin_S": "1/2", "method": "Every coupling is calculated by DFT, and not measured, in the plane-wave PAW program VASP 6.6.1 (a patched build), with the tensors as in Szász, Hornos, Marsman and Gali (Phys. Rev. B 88, 075202). Each is under its method's name: the screened hybrid HSE06; DD-PBE0, an unscreened hybrid with a share of 1/ε∞ = 0.333 of exact exchange (with ε∞ from r²SCAN in our DFT code); the meta-GGA r²SCAN; or the GGA PBEsol. With less exact exchange a trapped carrier tends to spread further. The cell has 160 sites, on r²SCAN's lattice from our DFT code, with the Γ point alone, a cutoff of 405 eV and the PAW files Mg_pv, N, Na_pv and O. The starting structure and the spin came from an earlier search over sites, shapes and spins, in r²SCAN and HSE06 in our DFT code. HSE06 relaxed it at that spin, aiming at forces under 0.05 eV/Å. Each method was then made self-consistent at that one structure and spin, from HSE06's orbitals. The contact term includes VASP's perturbative term for the core's polarisation at N and O, which VASP finds with a GGA's potential in every method. It leaves out the frozen core's polarisation at Mg and Na. The calculation is scalar-relativistic, with no spin–orbit coupling, and so has no g shift and no orbital term. It has no vibrations either. Nuclear spins, moments and abundances are from EasySpin's table, after Stone (IAEA INDC(NDS)-0658 and 0650).", "lab_check": "For nuclei other than transition-metal guests' own, the method passed its check against 73 measured couplings of 45 centres: HSE06's median error in a coupling's size was 7%, with 65 within 30%. DD-PBE0's was 7%, r²SCAN's 10% and PBEsol's 19%. HSE06's median error in 16 measured quadrupole couplings' sizes was 8%, and 58 of 71 centres had the point group of their source's model. Signs weren't checked, and many of the measured values were read from abstracts or from others' tables. Another 8 measured centres have no finished calculation.", "known_error": "In tests in HSE06 on a few centres, the largest coupling of the atom with the most spin changed by up to 7% in a cell twice as large (5 centres, in SiC, AlN, Si₃N₄ and HfO₂), by up to 3% with a higher cutoff and finer grids (9 centres), and by under 1% when relaxed further (10). In the first two of those tests, weaker couplings changed by up to 11% and 6%. All of those were at the Γ point. For five more centres in smaller cells of InGaZnO₄, In₂O₃ and ZnO, three of them at a mean-value point, the higher cutoff and finer grids changed none by over 4%. In narrower gaps the spin reaches further, and the errors are larger: for Se⁺ in Si, in PBEsol, 512 sites on a mesh changed the nearest Si's coupling by about 20%, and a weaker one by over a factor of two. Each PAW file was tested on a few small radicals or free ions, against all-electron X2C in PySCF in the same functional, with the coupling's operator by our own code. Each isotope below has VASP's error in a for the worst test with s-like spin, and for the worst with pure p or d spin, whose a comes from polarisation alone, where there was such a test. Those errors are percentages of the all-electron HSE06 value, and a positive one lies on the side away from zero. With p or d spin, much of r²SCAN's and PBEsol's difference from HSE06 in a is this error in the core's treatment, so b and the atoms' spins compare the functionals more fairly. The field gradients weren't tested in that way. Quadrupole couplings of B, Zn, Ga, Ge and In may be somewhat off. Searching 61 defects again, with three times the random moves, found a lower state at 7 of their 183 stable charges (4%).", "definitions": "Couplings are for H = S·A·I, with the state's whole spin S, and include the sign of the isotope's magnetic moment. The isotropic part a is the contact term. The axial part b is half of the dipolar principal value of largest size, so an axial tensor has a + 2b along its axis and a − b across it. At g = 2, 28.0 MHz splits a line by 1 mT. Vzz is the electric field gradient's principal value of largest size, and η is |Vxx − Vyy|/|Vzz|. In the methods other than HSE06, b and Vzz are from the principal values whose axes lie nearest to HSE06's. An atom's spin is the net spin, in electrons, of all the space that is nearer to it than to any other atom, so a vacancy's is shared among its neighbours. The parts by angular momentum are those within its PAW sphere, which misses much of a diffuse orbital and can take in some of a neighbour's. Places are in Å from the defect's middle. They and the axes are in the Cartesian frame of the primitive cell below. A small v is a vacancy.", "notes": ["In the search this charge was never the lowest, at any Fermi level in the gap, so it would be seen only out of equilibrium, as after light or irradiation."], "structure_in_HSE06": {"in_words": "One Na lies on a 6-fold site of Mg, with 5 O at 2.20 to 2.23 Å and 1 N at 2.70 Å. One N lies 0.83 Å from a 6-fold site of O, with 1 O at 1.46 Å, 4 Mg at 1.96 to 2.38 Å and 1 Na at 2.70 Å. Those two atoms are 2.70 Å apart. Of the host's other atoms, these have drawn apart: Mg–O from 2.10 to 2.77 Å and O–Mg from 2.10 to 2.78 Å.", "atoms_as_element_x_y_z_spin": ["Na 0.28 1.32 0.00 0.00", "N -0.28 -1.32 0.00 0.74", "O -1.31 -2.37 0.00 0.11", "Mg -2.06 -0.49 0.00 0.00", "Mg 0.57 -3.10 0.00 0.00", "O 0.31 1.31 2.20 0.00", "O 0.31 1.31 -2.21 0.00", "O -1.94 1.43 0.00 0.00", "O 0.32 3.55 0.00 0.00", "O 2.51 1.30 0.01 0.00", "Mg 0.29 -0.75 2.23 0.02", "Mg 0.29 -0.75 -2.23 0.02", "O -1.81 -0.72 2.14 0.03", "O -1.81 -0.71 -2.14 0.03", "O 0.35 -2.87 2.13 0.02", "O 0.35 -2.87 -2.13 0.02", "Mg 2.59 -0.75 0.00 0.00"]}, "spin_on_all_atoms_by_element": {"HSE06": {"Mg": 0.04, "N": 0.74, "Na": 0.0, "O": 0.22}, "DD-PBE0": {"Mg": 0.04, "N": 0.76, "Na": 0.0, "O": 0.2}, "r²SCAN": {"Mg": 0.04, "N": 0.71, "Na": 0.0, "O": 0.25}, "PBEsol": {"Mg": 0.05, "N": 0.65, "Na": 0.0, "O": 0.3}}, "isotopes": {"¹⁴N": {"I": "1", "γ/2π_MHz/T": 3.078, "Q_barn": 0.02044, "natural_abundance_percent": 99.632, "tests_on_radicals": {"with s-like spin": {"all_electron_a_in_HSE06_MHz": 127, "VASP's_error_percent": {"HSE06": 2, "r²SCAN": 13, "PBEsol": 5}}, "with pure p spin": {"all_electron_a_in_HSE06_MHz": 26.2, "VASP's_error_percent": {"HSE06": 6, "r²SCAN": 67, "PBEsol": 22}}, "VASP's_error_in_b_in_HSE06_percent": 3}}, "²³Na": {"I": "3/2", "γ/2π_MHz/T": 11.269, "Q_barn": 0.104, "natural_abundance_percent": 100.0, "tests_on_radicals": {"with s-like spin": {"all_electron_a_in_HSE06_MHz": 877, "VASP's_error_percent": {"HSE06": -3, "r²SCAN": -13, "PBEsol": -3}}}}, "¹⁷O": {"I": "5/2", "γ/2π_MHz/T": -5.774, "Q_barn": -0.0256, "natural_abundance_percent": 0.038, "tests_on_radicals": {"with s-like spin": {"all_electron_a_in_HSE06_MHz": -275, "VASP's_error_percent": {"HSE06": 3, "r²SCAN": 15, "PBEsol": 6}}, "with pure p spin": {"all_electron_a_in_HSE06_MHz": -58.8, "VASP's_error_percent": {"HSE06": 5, "r²SCAN": 69, "PBEsol": 19}}, "VASP's_error_in_b_in_HSE06_percent": 2}}, "²⁵Mg": {"I": "5/2", "γ/2π_MHz/T": -2.608, "Q_barn": 0.199, "natural_abundance_percent": 10.0, "tests_on_radicals": {"with s-like spin": {"all_electron_a_in_HSE06_MHz": -177, "VASP's_error_percent": {"HSE06": 0, "r²SCAN": -6, "PBEsol": 0}}, "VASP's_error_in_b_in_HSE06_percent": 1}}}, "about_the_shells": "No symmetry was imposed on the runs. The approximate point group has those of the crystal's operations that keep the nearby atoms within 0.07 Å (0.2 Å in a flexible network, if its bonds match), and the main spins and their couplings within 15%, in HSE06 or on a mesh if one was run. Spins and tensors are averaged over it, since the supercell and its k-point often have less symmetry than the defect. Where they split like nuclei by more than that, the group found is too low. A shell is the nuclei of one element that lie about as far from the defect's middle and whose principal values match within about 5% of the largest, by symmetry or by chance. Its values are their mean, and its place, neighbours and axis are those of one of them. Only the defect's own atoms, those with the most spin and the most strongly coupled are given, and none that lies nearly as close to the defect's image in the next cell. The values are for one frozen structure, whose spin can be gathered on fewer atoms than ESR finds. A real centre that hops or tunnels between like distortions shows their average, and one on another of the host's sites may differ.", "approximate_point_group": "Cs", "shells": [{"nucleus": "¹⁴N", "count": 1, "role": "the defect's own and the one with the most spin in HSE06", "place_Å": "-0.28 -1.32 0.00", "neighbours": "1 O at 1.46 Å, 4 Mg at 1.96 to 2.38 Å and 1 Na at 2.70 Å", "spin_on_each_atom": {"HSE06": 0.738, "DD-PBE0": 0.758, "r²SCAN": 0.715, "PBEsol": 0.651}, "spin_in_its_sphere_in_HSE06": {"s": 0.018, "p": 0.502}, "isotropic_a_MHz": {"HSE06": 21.9, "DD-PBE0": 24.7, "r²SCAN": 45.9, "PBEsol": 14.8}, "core's_part_of_a_in_HSE06_MHz": -37.9, "axial_b_MHz": {"HSE06": 38.5, "DD-PBE0": 39.4, "r²SCAN": 38.5, "PBEsol": 33.6}, "principal_values_in_HSE06_MHz": [98.9, -16.9, -16.3], "axis_of_b_in_HSE06": "0.00 0.00 1.00", "quadrupole_coupling_eQVzz/h_MHz": {"HSE06": -9.1, "DD-PBE0": -9.24, "r²SCAN": -9.08, "PBEsol": -8.41}, "η_in_HSE06": 0.47}, {"nucleus": "²³Na", "count": 1, "role": "the defect's own", "place_Å": "0.28 1.32 0.00", "from_the_nearest_atom_with_the_most_spin_Å": 2.7, "neighbours": "5 O at 2.20 to 2.23 Å and 1 N at 2.70 Å", "spin_on_each_atom": {"HSE06": -0.001, "DD-PBE0": -0.001, "r²SCAN": -0.001, "PBEsol": 0.0}, "isotropic_a_MHz": {"HSE06": -0.96, "DD-PBE0": -1.0, "r²SCAN": -0.68, "PBEsol": -0.84}, "axial_b_MHz": {"HSE06": 0.62, "DD-PBE0": 0.61, "r²SCAN": 0.49, "PBEsol": 0.58}, "principal_values_in_HSE06_MHz": [-1.62, -1.54, 0.28], "axis_of_b_in_HSE06": "0.20 0.98 0.00", "quadrupole_coupling_eQVzz/h_MHz": {"HSE06": 5.71, "DD-PBE0": 5.73, "r²SCAN": 5.58, "PBEsol": 5.35}, "η_in_HSE06": 0.22}, {"nucleus": "¹⁷O", "count": 1, "place_Å": "-1.31 -2.37 0.00", "from_the_nearest_atom_with_the_most_spin_Å": 1.46, "neighbours": "1 N at 1.46 Å and 4 Mg at 2.01 to 2.26 Å", "spin_on_each_atom": {"HSE06": 0.107, "DD-PBE0": 0.101, "r²SCAN": 0.109, "PBEsol": 0.118}, "spin_in_its_sphere_in_HSE06": {"s": 0.002, "p": 0.083}, "isotropic_a_MHz": {"HSE06": -12.0, "DD-PBE0": -14.1, "r²SCAN": -20.1, "PBEsol": -4.68}, "core's_part_of_a_in_HSE06_MHz": 15.1, "axial_b_MHz": {"HSE06": -21.7, "DD-PBE0": -21.3, "r²SCAN": -20.4, "PBEsol": -21.5}, "principal_values_in_HSE06_MHz": [-55.4, 11.7, 7.59], "axis_of_b_in_HSE06": "0.00 0.00 1.00", "quadrupole_coupling_eQVzz/h_MHz": {"HSE06": -13.4, "DD-PBE0": -13.6, "r²SCAN": -13.4, "PBEsol": -12.5}, "η_in_HSE06": 0.27}, {"nucleus": "¹⁷O", "count": 2, "place_Å": "-1.81 -0.72 2.14", "from_the_nearest_atom_with_the_most_spin_Å": 2.7, "neighbours": "6 Mg at 2.09 to 2.17 Å", "spin_on_each_atom": {"HSE06": 0.026, "DD-PBE0": 0.023, "r²SCAN": 0.031, "PBEsol": 0.038}, "spin_in_its_sphere_in_HSE06": {"s": 0.001, "p": 0.022}, "isotropic_a_MHz": {"HSE06": -4.55, "DD-PBE0": -4.94, "r²SCAN": -6.23, "PBEsol": -2.89}, "core's_part_of_a_in_HSE06_MHz": 3.75, "axial_b_MHz": {"HSE06": -4.8, "DD-PBE0": -4.45, "r²SCAN": -5.64, "PBEsol": -6.31}, "principal_values_in_HSE06_MHz": [-14.2, 0.3, 0.2], "axis_of_b_in_HSE06": "0.78 0.06 -0.62", "quadrupole_coupling_eQVzz/h_MHz": {"HSE06": 0.78, "DD-PBE0": 0.78, "r²SCAN": 0.8, "PBEsol": 0.8}, "η_in_HSE06": 0.97}, {"nucleus": "¹⁷O", "count": 2, "place_Å": "0.35 -2.87 2.13", "from_the_nearest_atom_with_the_most_spin_Å": 2.71, "neighbours": "6 Mg at 2.09 to 2.15 Å", "spin_on_each_atom": {"HSE06": 0.024, "DD-PBE0": 0.022, "r²SCAN": 0.029, "PBEsol": 0.036}, "spin_in_its_sphere_in_HSE06": {"s": 0.001, "p": 0.021}, "isotropic_a_MHz": {"HSE06": -4.16, "DD-PBE0": -4.51, "r²SCAN": -5.81, "PBEsol": -2.65}, "core's_part_of_a_in_HSE06_MHz": 3.53, "axial_b_MHz": {"HSE06": -4.54, "DD-PBE0": -4.22, "r²SCAN": -5.33, "PBEsol": -5.98}, "principal_values_in_HSE06_MHz": [-13.2, 0.44, 0.33], "axis_of_b_in_HSE06": "0.05 0.80 -0.60", "quadrupole_coupling_eQVzz/h_MHz": {"HSE06": -0.79, "DD-PBE0": -0.81, "r²SCAN": -0.76, "PBEsol": -0.68}, "η_in_HSE06": 0.98}, {"nucleus": "²⁵Mg", "count": 1, "place_Å": "-2.06 -0.49 0.00", "from_the_nearest_atom_with_the_most_spin_Å": 1.96, "neighbours": "5 O at 1.92 to 2.17 Å and 1 N at 1.96 Å", "spin_on_each_atom": {"HSE06": -0.003, "DD-PBE0": -0.004, "r²SCAN": -0.004, "PBEsol": -0.003}, "spin_in_its_sphere_in_HSE06": {"s": -0.001, "p": -0.002, "d": -0.001}, "isotropic_a_MHz": {"HSE06": 2.49, "DD-PBE0": 2.57, "r²SCAN": 2.57, "PBEsol": 2.37}, "axial_b_MHz": {"HSE06": -0.29, "DD-PBE0": -0.3, "r²SCAN": -0.26, "PBEsol": -0.27}, "principal_values_in_HSE06_MHz": [2.82, 2.75, 1.9], "axis_of_b_in_HSE06": "0.80 -0.60 0.00", "quadrupole_coupling_eQVzz/h_MHz": {"HSE06": 12.5, "DD-PBE0": 12.3, "r²SCAN": 12.8, "PBEsol": 12.2}, "η_in_HSE06": 0.57}, {"nucleus": "²⁵Mg", "count": 1, "place_Å": "0.57 -3.10 0.00", "from_the_nearest_atom_with_the_most_spin_Å": 1.97, "neighbours": "5 O at 1.93 to 2.15 Å and 1 N at 1.97 Å", "spin_on_each_atom": {"HSE06": -0.003, "DD-PBE0": -0.003, "r²SCAN": -0.004, "PBEsol": -0.003}, "spin_in_its_sphere_in_HSE06": {"s": -0.001, "p": -0.002, "d": -0.001}, "isotropic_a_MHz": {"HSE06": 2.41, "DD-PBE0": 2.49, "r²SCAN": 2.5, "PBEsol": 2.29}, "axial_b_MHz": {"HSE06": -0.3, "DD-PBE0": -0.3, "r²SCAN": -0.27, "PBEsol": -0.27}, "principal_values_in_HSE06_MHz": [2.75, 2.68, 1.81], "axis_of_b_in_HSE06": "-0.60 0.80 0.00", "quadrupole_coupling_eQVzz/h_MHz": {"HSE06": 10.8, "DD-PBE0": 10.7, "r²SCAN": 11.2, "PBEsol": 10.5}, "η_in_HSE06": 0.84}, {"nucleus": "²⁵Mg", "count": 2, "place_Å": "-1.74 -2.80 2.17", "from_the_nearest_atom_with_the_most_spin_Å": 3.01, "neighbours": "6 O at 2.04 to 2.26 Å", "spin_on_each_atom": {"HSE06": 0.005, "DD-PBE0": 0.004, "r²SCAN": 0.005, "PBEsol": 0.006}, "spin_in_its_sphere_in_HSE06": {"s": 0.001, "p": 0.001}, "isotropic_a_MHz": {"HSE06": -1.75, "DD-PBE0": -1.62, "r²SCAN": -1.88, "PBEsol": -2.23}, "axial_b_MHz": {"HSE06": -0.32, "DD-PBE0": -0.31, "r²SCAN": -0.34, "PBEsol": -0.35}, "principal_values_in_HSE06_MHz": [-2.39, -1.46, -1.4], "axis_of_b_in_HSE06": "-0.31 -0.31 0.90", "quadrupole_coupling_eQVzz/h_MHz": {"HSE06": 5.55, "DD-PBE0": 5.53, "r²SCAN": 5.45, "PBEsol": 5.15}, "η_in_HSE06": 0.19}], "agreement_between_methods": {"about": "Each is against HSE06. The overlap is 1 − Σ|s − s′|/Σ(|s| + |s′|) over all atoms, and is 1 where their spins are the same. The counts and the mean are over the shells above that have a principal value of 5 MHz or more in HSE06, and the mean is of the changes' sizes, in the principal value whose axis lies nearest to that of HSE06's largest.", "DD-PBE0": {"overlap_of_the_atoms'_spins": 0.98, "shells_with_the_same_sign_of_a": "4 of 4", "same_strongest_shell": true, "mean_change_in_the_largest_principal_value_percent": 3}, "r²SCAN": {"overlap_of_the_atoms'_spins": 0.97, "shells_with_the_same_sign_of_a": "4 of 4", "same_strongest_shell": true, "mean_change_in_the_largest_principal_value_percent": 21}, "PBEsol": {"overlap_of_the_atoms'_spins": 0.91, "shells_with_the_same_sign_of_a": "4 of 4", "same_strongest_shell": true, "mean_change_in_the_largest_principal_value_percent": 13}}, "host_crystal": {"space_group": "Fm-3m", "primitive_cell_Å": ["2.1019 -2.1019 0.0000", "-2.1019 0.0000 -2.1019", "2.1019 2.1019 0.0000"], "supercell_matrix": [[1, 4, 5], [-1, -2, 3], [3, -2, -1]], "nearest_image_Å": 12.6}, "run_times": ["a rough start in PBEsol or PBEsol+U, an HSE06 relaxation, and the couplings in HSE06 and then in the three other methods, in VASP (160 atoms): 6,361 s on 16 vCPUs (AMD EPYC)."]}